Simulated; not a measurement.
{"formula": "CaMgAg2Sb2", "space_group": "Pm", "property": "Bader charges", "method": {"name": "r²SCAN, with Bader's analysis of the density", "program": "our DFT code", "known_error": "In our tests on over 100 crystals, our DFT code's and VASP's mean charges of an element differed by 0.01 e in the median, and by about 0.3 e at most, in perchlorates, where our DFT code's match a calculation with all the electrons."}, "notes": ["Sites are numbered by element in the order of the structure's list, and are given only where an element's atoms differ by 0.05 e or more.", "A Bader charge is not an oxidation state: in a salt it's usually smaller, and in an alloy it also counts how the atoms share the space.", "Our own script averages the atoms' charges, and gives any maximum of the density on a bond between two like atoms of a non-metal or metalloid to those atoms.", "Electrons between the atoms, as in an electride, count as an atom's unless the density has a maximum there.", "The values leave out spin–orbit coupling."], "values": {"mean_charges_e": {"Ca": 1.41, "Mg": 1.61, "Ag": -0.67, "Sb": -0.84}, "charges_of_unlike_sites_e": {"Ag1": -0.51, "Ag2": -0.74, "Ag3": -0.68, "Ag4": -0.75, "Ag5": -0.68, "Ag6": -0.6, "Ag7": -0.67, "Ag8": -0.74, "Sb1": -0.77, "Sb2": -0.76, "Sb3": -0.68, "Sb4": -0.89, "Sb5": -0.93, "Sb6": -0.77, "Sb7": -0.95, "Sb8": -0.93}, "mean_basin_volumes_Å3": {"Ca": 14.2, "Mg": 7.3, "Ag": 25.4, "Sb": 37.8}}, "structure": {"cell": {"a": 9.421, "b": 4.707, "c": 14.114, "beta": 109.26}, "sites": [["Ca", "1a", 0, 0, 0], ["Ca", "1a", 0.2507, 0, 0.4962], ["Ca", "1a", 0.5054, 0, 0.9963], ["Ca", "1b", 0.1254, 0.5, 0.7397], ["Mg", "1a", 0.7432, 0, 0.4913], ["Mg", "1b", 0.3741, 0.5, 0.244], ["Mg", "1b", 0.6507, 0.5, 0.751], ["Mg", "1b", 0.8795, 0.5, 0.2547], ["Ag", "1a", 0.1882, 0, 0.8722], ["Ag", "1a", 0.4412, 0, 0.3627], ["Ag", "1a", 0.6873, 0, 0.8607], ["Ag", "1a", 0.9272, 0, 0.3708], ["Ag", "1b", 0.0658, 0.5, 0.1349], ["Ag", "1b", 0.3493, 0.5, 0.6307], ["Ag", "1b", 0.5729, 0.5, 0.1317], ["Ag", "1b", 0.8006, 0.5, 0.6084], ["Sb", "1a", 0.1248, 0, 0.2507], ["Sb", "1a", 0.3801, 0, 0.7462], ["Sb", "1a", 0.6286, 0, 0.2463], ["Sb", "1a", 0.8725, 0, 0.7381], ["Sb", "1b", 0.2531, 0.5, 0.0014], ["Sb", "1b", 0.5003, 0.5, 0.4872], ["Sb", "1b", 0.7529, 0.5, 0.9955], ["Sb", "1b", 1, 0.5, 0.4938]], "relaxed_in": "r²SCAN", "starting_structure": "a calculated one from the Open Quantum Materials Database"}, "ground_state": {"method": "r²SCAN", "program": "our DFT code", "energy_above_hull_meV_per_atom": 76, "magnetic_order": "none"}, "run_times": {"this_property": ["Our DFT code, r²SCAN single point with Bader charges (24 atoms, 168 k-points): 2.7 min on 16 vCPUs (Intel Xeon)."]}}